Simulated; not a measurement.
{"material": "amorphous SiO₂/largely crystalline HfO₂ with an oxide layer of Gd, at 3.6×10¹⁴ cations/cm²", "family": "thinner and thicker dipole layers between amorphous silica and largely crystalline hafnia", "design": {"dopant": "Gd", "codopant": null, "share": 50, "cations": 4}, "added_cations_1e14_per_cm2": {"Gd": 3.63}, "method": "Learned potentials made this structure. NEP89 quenched the two films, and PET-MAD relaxed them, and then, with every mass set to 25 u, melted the middle of the stack at 5000 K, held it at 3200 K for 4.5 ps, cooled it to 1400 K in 9 ps and then to 100 K, and relaxed it. r²SCAN in VASP at 420 eV (PAW, Γ point, dipole correction) then relaxed it for up to 12 steps, towards 0.12 eV/Å. Atoms tagged 0 stayed where the potentials put them, and those tagged 2 moved as one body. A threshold shift is the vacuum step of a blank, which is the same stack with a layer of HfO₂, less this stack's. The learned potential is poor for open 4f shells, so it melted Y in place of Gd, and only the DFT relaxation tells the two apart. There Gd is trivalent, with its 4f electrons held in the core, so their levels are left out of the gap. Our DFT code has no PAW file of Eu, Gd or Yb with 4f in the core, so VASP calculated these cells. The undoped ones are our DFT code's. The blank's layer has as many cations as this one. What HSE06 adds to the blank is taken from a blank with eight. No cell was tested for whether bonds still join the silica to the hafnia.", "check_against_measurements": "At this dose the method failed its check. With La, Al and Y, mean shifts from the blank were 0.165 V off, where predicting no shift gives 0.166, though the three came out in the measured order. From the stack with no layer, which wasn't the check's zero, they were 0.05 V off. The measured values were interpolated or scaled from other doses, and the other elements and quantities are unchecked at this one. Measured with Gd alone, in other stacks: about −0.35 V from a cap of unknown dose, though +0.11 V without the gate's silicon overlayer (Caraveo-Frescas et al., Applied Physics Letters, 2012).", "limits": "There is no silicon channel, gate metal or fixed charge, and the layer was put at the interface by hand. The potentials have no explicit long-range electrostatics. PET-MAD's energies favour large dipoles more than r²SCAN's do, so it probably exaggerates differences between layers. The slab's free faces can set its gap. The melt's height is fixed by an assumed volume for each oxide, which the added thickness mostly repeats.", "note": "This is one small glass. Its step scatters from glass to glass by 0.6 to 1.2 V, depending on the layer, so only the mean of many is a prediction. A state's shares are of its weight inside VASP's PAW spheres, and another division would give other shares.", "zero_of_the_shifts": "The blank only adds HfO₂ to HfO₂, which should shift nothing, yet its vacuum step lies 0.21 ± 0.05 V from that of the stack with no layer, for an unknown cause. So the zero of these shifts is unsure by about that much, and those from the blank were mostly more negative than the measured ones.", "threshold_shift_of_all_cells_V": {"mean": -0.266, "standard_error": 0.08, "cells": 127, "mean_from_the_stack_with_no_layer": -0.051}, "r2SCAN": {"vacuum_step_hafnia_less_silica_eV": -1.694, "slab_gap_eV": 4.214, "highest_filled_state_shares": {"Si": 0.0, "O": 0.93, "Hf": 0.07, "Gd": 0.01}, "lowest_empty_state_shares": {"Si": 0.0, "O": 0.15, "Hf": 0.85, "Gd": 0.0}, "threshold_shift_V": 0.513, "largest_force_left_eV_per_angstrom": 0.059, "dopants": {"Gd": {"effective_coordination_number": 5.12, "oxygen_bond_angstrom": 2.294, "share_of_its_oxygens_on_Si": 0.76, "share_of_its_oxygens_on_Hf": 0.47}}, "Si_O_Si_bridges": 40, "oxygens_on_one_Si": 17, "O_O_bonds": 0}, "structure_from_the_learned_potentials": {"cell_angstrom": [10.5, 10.5, 28.0], "elements": "Si Si O O O Si O Si Si O O Si O O Si O O O O O O Si O O Si Si Si Si O O O Si O O O O Si O Si O O O O O Si O O O Si O O Si O Si O O Si O O O Si O Si O O O O O Si O Si O O O O Hf O Hf O Hf O O Hf O Hf Hf O O Hf O O O Hf O Hf O Hf O O O Hf O Hf O Hf Hf O Hf O O O O O O O O O O O O Hf O O O O Hf Hf O O Hf O O O Hf Hf Hf O Hf O O Hf O O O Gd O Gd O Gd Gd O O O O", "tags": "0110110001000111101101101011110110011101111111001001001110100000110001002121111122221222211212122111112211122121112121212212121212222122211122111111111111", "positions_angstrom": [[5.265, 9.789, 6.3], [7.52, 5.797, 9.408], [0.331, 6.13, 13.841], [4.364, 3.748, 6.705], [8.54, 5.057, 10.495], [2.569, 3.827, 14.137], [2.082, 4.79, 7.356], [4.171, 7.804, 8.314], [0.012, 1.104, 7.027], [2.736, 9.393, 11.949], [4.382, 6.175, 8.033], [0.307, 8.926, 6.036], [2.952, 1.602, 7.51], [0.972, 5.138, 16.731], [9.682, 9.013, 11.202], [7.59, 0.64, 14.269], [7.948, 6.316, 14.383], [5.263, 8.869, 7.678], [10.12, 3.011, 11.238], [8.315, 9.595, 11.841], [6.665, 4.502, 8.826], [3.466, 7.993, 11.522], [1.794, 2.928, 9.26], [0.81, 10.486, 6.139], [0.922, 6.228, 15.382], [8.231, 9.89, 6.273], [0.778, 6.584, 12.357], [8.558, 7.309, 15.559], [1.809, 1.429, 12.096], [0.326, 10.154, 11.034], [0.596, 0.721, 8.526], [7.113, 1.052, 15.727], [3.955, 3.741, 13.282], [3.448, 6.298, 5.665], [4.139, 8.991, 5.374], [5.698, 8.125, 15.029], [1.881, 0.049, 11.271], [7.27, 2.262, 10.411], [2.056, 1.378, 8.844], [2.366, 6.9, 12.091], [9.408, 8.262, 9.818], [1.729, 7.658, 15.553], [6.789, 6.854, 10.382], [5.659, 4.943, 15.681], [10.026, 4.468, 10.429], [6.294, 2.429, 15.81], [1.498, 8.148, 5.245], [10.365, 4.466, 8.832], [0.556, 2.393, 12.462], [6.758, 9.815, 5.614], [2.825, 8.132, 7.455], [6.182, 3.212, 9.724], [8.307, 6.558, 8.125], [2.994, 7.885, 5.848], [3.836, 7.971, 9.921], [2.716, 0.42, 9.929], [5.378, 4.016, 12.518], [8.932, 0.849, 6.664], [10.334, 7.891, 12.17], [9.318, 9.075, 5.347], [3.603, 5.219, 6.925], [0.397, 2.699, 6.917], [4.455, 2.186, 7.312], [5.073, 0.924, 6.475], [5.213, 3.796, 10.94], [0.487, 5.479, 11.222], [5.297, 2.321, 8.711], [10.45, 8.149, 7.454], [1.056, 3.74, 8.026], [4.744, 7.826, 12.468], [9.045, 8.014, 8.284], [8.076, 9.159, 7.706], [2.154, 5.741, 22.695], [3.925, 9.882, 17.071], [9.15, 5.741, 22.692], [7.258, 4.386, 14.706], [5.965, 1.871, 18.547], [3.875, 6.12, 18.627], [6.66, 3.142, 13.115], [7.45, 6.105, 18.622], [9.143, 2.931, 22.751], [2.149, 0.49, 22.701], [0.401, 1.782, 22.329], [0.405, 0.529, 20.746], [7.48, 0.522, 18.636], [9.156, 9.62, 21.232], [9.155, 0.492, 22.703], [0.4, 3.255, 20.943], [3.902, 7.031, 22.328], [2.444, 5.356, 14.723], [5.486, 4.676, 19.117], [5.651, 8.18, 22.755], [9.154, 3.229, 17.413], [5.647, 0.49, 22.688], [2.245, 8.745, 17.164], [7.41, 0.523, 20.745], [2.153, 4.368, 21.224], [9.472, 4.528, 18.966], [2.072, 4.668, 19.103], [3.641, 2.315, 17.863], [5.446, 3.569, 17.38], [7.412, 4.369, 17.5], [9.147, 4.366, 21.226], [7.388, 5.777, 20.746], [0.308, 6.075, 18.643], [4.174, 0.6, 18.653], [0.565, 2.316, 17.585], [5.645, 4.37, 21.228], [2.154, 2.933, 22.752], [8.929, 3.644, 15.451], [2.152, 8.183, 22.754], [5.752, 9.818, 19.107], [2.146, 10.191, 19.002], [3.784, 4.774, 17.185], [7.406, 8.501, 20.943], [9.152, 9.838, 19.06], [5.647, 5.738, 22.706], [9.159, 7.062, 18.943], [3.89, 0.521, 20.74], [1.264, 3.615, 13.206], [5.653, 9.612, 21.224], [5.644, 2.931, 22.752], [2.492, 2.835, 15.384], [3.903, 8.497, 20.935], [8.969, 1.876, 18.952], [3.897, 1.781, 22.322], [2.163, 3.52, 17.254], [3.899, 3.245, 20.927], [6.577, 10.361, 16.716], [7.401, 7.03, 22.33], [0.405, 8.501, 20.933], [0.406, 5.778, 20.741], [7.394, 3.251, 20.933], [0.205, 0.547, 18.614], [0.405, 7.034, 22.324], [2.154, 9.619, 21.226], [3.906, 5.774, 20.744], [5.665, 8.486, 16.932], [9.995, 1.484, 13.287], [9.94, 6.712, 16.182], [7.397, 1.784, 22.324], [9.157, 8.181, 22.755], [5.71, 7.16, 18.636], [3.928, 7.363, 16.897], [7.992, 1.394, 12.195], [1.988, 7.328, 18.589], [4.376, 6.508, 14.678], [8.55, 1.21, 16.615], [9.786, 0.066, 15.061], [6.857, 7.471, 12.443], [8.83, 8.741, 14.909], [5.859, 5.486, 13.051], [0.612, 10.031, 16.845], [7.506, 7.338, 16.845]]}, "structure_after_r2SCAN": {"cell_angstrom": [10.5, 10.5, 28.0], "elements": "Si Si O O O Si O Si Si O O Si O O Si O O O O O O Si O O Si Si Si Si O O O Si O O O O Si O Si O O O O O Si O O O Si O O Si O Si O O Si O O O Si O Si O O O O O Si O Si O O O O Hf O Hf O Hf O O Hf O Hf Hf O O Hf O O O Hf O Hf O Hf O O O Hf O Hf O Hf Hf O Hf O O O O O O O O O O O O Hf O O O O Hf Hf O O Hf O O O Hf Hf Hf O Hf O O Hf O O O Gd O Gd O Gd Gd O O O O", "tags": "0110110001000111101101101011110110011101111111001001001110100000110001002121111122221222211212122111112211122121112121212212121212222122211122111111111111", "positions_angstrom": [[5.265, 9.789, 6.3], [7.52, 5.8, 9.408], [0.538, 6.146, 13.805], [4.364, 3.748, 6.705], [8.543, 5.045, 10.504], [2.814, 3.895, 14.032], [2.082, 4.79, 7.356], [4.171, 7.804, 8.314], [0.012, 1.104, 7.027], [2.91, 9.427, 11.966], [4.382, 6.175, 8.033], [0.307, 8.926, 6.036], [2.952, 1.602, 7.51], [1.242, 5.151, 16.638], [9.806, 9.014, 11.166], [7.909, 0.671, 14.135], [8.282, 6.331, 14.311], [5.263, 8.869, 7.678], [10.219, 3.043, 11.231], [8.447, 9.628, 11.778], [6.665, 4.502, 8.826], [3.584, 7.993, 11.517], [1.796, 2.925, 9.266], [0.81, 10.486, 6.139], [1.21, 6.268, 15.304], [8.231, 9.89, 6.273], [0.882, 6.598, 12.301], [8.892, 7.353, 15.445], [2.015, 1.475, 11.971], [0.47, 10.146, 11.06], [0.596, 0.721, 8.526], [7.466, 1.12, 15.582], [4.269, 3.866, 13.309], [3.448, 6.298, 5.665], [4.139, 8.991, 5.374], [6.065, 8.152, 14.861], [2.037, 0.04, 11.239], [7.412, 2.224, 10.256], [2.056, 1.378, 8.844], [2.446, 6.916, 11.99], [9.495, 8.265, 9.796], [2.022, 7.703, 15.478], [6.844, 6.898, 10.37], [6.055, 5.006, 15.6], [10.042, 4.498, 10.417], [6.662, 2.508, 15.676], [1.498, 8.148, 5.245], [10.365, 4.466, 8.832], [0.798, 2.47, 12.372], [6.758, 9.815, 5.614], [2.825, 8.132, 7.455], [6.265, 3.168, 9.678], [8.307, 6.558, 8.125], [2.994, 7.885, 5.848], [3.897, 7.998, 9.913], [2.779, 0.366, 9.841], [5.676, 4.046, 12.484], [8.932, 0.849, 6.664], [10.411, 7.887, 12.148], [9.318, 9.075, 5.347], [3.603, 5.219, 6.925], [0.397, 2.699, 6.917], [4.455, 2.186, 7.312], [5.073, 0.924, 6.475], [5.37, 3.738, 10.95], [0.512, 5.511, 11.181], [5.297, 2.321, 8.711], [10.45, 8.149, 7.454], [1.056, 3.74, 8.026], [4.853, 7.756, 12.458], [9.045, 8.014, 8.284], [8.076, 9.159, 7.706], [2.544, 5.854, 22.508], [4.296, 9.964, 16.898], [9.539, 5.854, 22.505], [7.623, 4.41, 14.606], [6.342, 1.942, 18.369], [4.231, 6.207, 18.453], [6.965, 3.161, 13.031], [7.806, 6.181, 18.45], [9.532, 3.044, 22.564], [2.538, 0.603, 22.514], [0.79, 1.895, 22.142], [0.794, 0.642, 20.559], [7.863, 0.613, 18.465], [9.546, 9.732, 21.045], [9.544, 0.605, 22.516], [0.789, 3.368, 20.756], [4.291, 7.143, 22.141], [2.666, 5.41, 14.639], [5.876, 4.773, 18.935], [6.041, 8.293, 22.568], [9.56, 3.325, 17.257], [6.037, 0.603, 22.501], [2.613, 8.835, 17.032], [7.799, 0.636, 20.558], [2.542, 4.481, 21.037], [9.825, 4.637, 18.821], [2.474, 4.756, 18.939], [4.031, 2.396, 17.669], [5.816, 3.647, 17.237], [7.812, 4.433, 17.328], [9.536, 4.479, 21.039], [7.777, 5.89, 20.558], [0.635, 6.191, 18.483], [4.565, 0.684, 18.468], [0.957, 2.405, 17.497], [6.034, 4.483, 21.041], [2.544, 3.045, 22.565], [9.315, 3.683, 15.289], [2.541, 8.296, 22.566], [6.125, 9.911, 18.934], [2.541, 10.256, 18.84], [4.137, 4.866, 17.002], [7.796, 8.614, 20.756], [9.533, 9.944, 18.894], [6.036, 5.851, 22.519], [9.496, 7.159, 18.797], [4.279, 0.634, 20.553], [1.577, 3.709, 13.011], [6.042, 9.725, 21.037], [6.034, 3.044, 22.565], [2.708, 2.884, 15.257], [4.292, 8.61, 20.748], [9.342, 1.969, 18.77], [4.286, 1.894, 22.134], [2.535, 3.602, 17.135], [4.288, 3.358, 20.74], [6.943, 10.421, 16.568], [7.79, 7.143, 22.142], [0.794, 8.614, 20.746], [0.796, 5.891, 20.554], [7.784, 3.364, 20.746], [0.585, 0.645, 18.462], [0.794, 7.147, 22.136], [2.543, 9.731, 21.039], [4.295, 5.887, 20.557], [6.022, 8.561, 16.759], [10.302, 1.562, 13.251], [10.255, 6.775, 16.136], [7.787, 1.897, 22.137], [9.546, 8.293, 22.568], [6.06, 7.237, 18.464], [4.28, 7.463, 16.754], [8.29, 1.445, 12.051], [2.347, 7.401, 18.427], [4.669, 6.486, 14.608], [8.898, 1.298, 16.472], [10.155, 0.083, 14.931], [7.056, 7.584, 12.458], [9.163, 8.762, 14.757], [6.207, 5.503, 12.988], [0.998, 10.122, 16.721], [7.841, 7.431, 16.719]]}, "run_times": ["melt and quench of 2 cells with the learned potential PET-MAD, 64 runs (154 atoms): 1,945 to 4,539 s each on 4 vCPUs (AMD EPYC, Intel Xeon).", "r²SCAN relaxation in VASP, 128 runs (154 atoms): 628 to 22,147 s each on 16 vCPUs (AMD EPYC, Intel Xeon).", "HSE06 single point in VASP, 4 runs (154 atoms): 990 to 1,889 s each on 16 vCPUs (AMD EPYC)."]}